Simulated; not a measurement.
{"formula": "AgMgPuCl6", "space_group": "P-31c", "property": "magnetic ordering temperature, exchange couplings and magnons", "method": {"name": "r²SCAN+U (U = 1 eV on Pu) fit to collinear orders' energies, with a classical Monte Carlo", "program": "The DFT code and UppASD 6.0.2", "known_error": "Our tests had too few crystals with such spins to give its error."}, "notes": ["These values belong to the calculated collinear order, which may well not be the real one, and another order would have others.", "The couplings are from the energies of collinear orders, with the relaxed crystal held. 9 runs were made, in cells of up to 36 atoms. The k-meshes have 12 to 32 points. The order's distortion, which is averaged out of the structure, is left out of these runs too. It lowers the calculated order, so the model can understate that order's stability and its ordering temperature.", "The remaining notes are on the crystal's structure and ground state.", "r²SCAN+U can choose the wrong magnetic order, or give one to a crystal that really has none."], "caution": "Some of these results are doubtful; see the notes after them.", "structure": {"cell": {"a": 6.72, "c": 11.866}, "sites": [["Ag", "2b", 0, 0, 0], ["Mg", "2c", "1/3", "2/3", 0.25], ["Pu", "2d", "2/3", "1/3", 0.25], ["Cl", "12i", 0.0256, 0.3598, 0.1289]], "relaxed_in": "r²SCAN+U (U = 1 eV on Pu)", "starting_structure": "a calculated one from the Alexandria database"}, "values": {"curie_temperature_K": null}, "ground_state": {"method": "r²SCAN+U", "program": "dft", "energy_above_hull_meV_per_atom": 40, "magnetic_order": "ferromagnetic", "kind_of_order_is_decided_in_this_method": false}, "notes_on_the_results": {"notes": ["The fit is too poor for any of the figures below to be given as a value. Such a misfit comes from couplings of more than two spins, from orbitals that are filled differently in different orders, or from longer couplings than could be fitted.", "They are fitted to E = −Σ J e·e over pairs of unit vectors, so a positive J favours parallel spins. There are 2 couplings, out to 7.1 Å, which take in those of longer bonds. Of the couplings, 1 is too small to tell from none, and taken as none. The fit misses the energies by 0.01 meV per spin, where those energies span 0.03 meV per spin. The spins are Pu 5.0 μB, by the orders' net moments. Spin–orbit coupling is left out, and the functional describes the f moments of Pu badly, so what follows may be far from the truth.", "No coupling reaches 0.01 meV, so its spins are as good as free, and there are no values.", "The remaining notes are on the crystal's structure and ground state.", "The ground state's moments on plutonium are the spins alone, without the orbital moments that spin–orbit coupling brings. The real moments on plutonium, and their order, may be quite different, or they may vanish.", "The magnetic order is undecided, since the lowest states are too close to rank with confidence.", "An order of the f orbitals strains the crystal by up to 0.5%, which is averaged out in the structure that is given."]}, "run_times": {"this_property": ["r²SCAN+U single point, 2 runs (18 atoms, 32 k-points, spin-polarised): 3.7 to 3.9 min each on 4 vCPUs (Intel Xeon).", "r²SCAN+U single point, 7 runs (36 atoms, spin-polarised): from 58 s (12 k-points) to 1.9 min (16 k-points) on 16 vCPUs, summing to 9.7 min.", "Together these used 3.1 vCPU-hours."]}}